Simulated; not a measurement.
{"formula": "Mg8Sn2Si", "space_group": "C2/m", "property": "plasma frequency and Fermi velocity", "method": {"name": "r²SCAN", "program": "The DFT code and BoltzTraP2 26.3.1", "known_error": "In our tests on 28 metals, its plasma frequencies missed the measured ones by 13% in the median and were mostly too high, most of all in the magnets Fe and FeSn, at 1.7 and 2.6 times the measured."}, "notes": ["BoltzTraP2 interpolated the bands from 1690 irreducible k-points. The sums over the Fermi surface are at 300 K, without spin–orbit coupling. The plasma frequency is Drude's, unscreened. All electrons are taken to have one mean free path λ, which isn't calculated. Correlations that make electrons heavier are left out."], "structure": {"cell": {"a": 18.618, "b": 4.502, "c": 6.133, "beta": 100.45}, "sites": [["Mg", "4i", 0.0893, 0, 0.4463], ["Mg", "4i", 0.1439, 0, 0.9883], ["Mg", "4i", 0.2795, 0, 0.7089], ["Mg", "4i", 0.4786, 0, 0.2402], ["Sn", "4i", 0.3226, 0, 0.279], ["Si", "2a", 0, 0, 0]], "relaxed_in": "r²SCAN", "starting_structure": "a calculated one from the Alexandria database"}, "values": {"plasma_frequency_eV": 4.84, "rms_fermi_velocity_1e5_m_per_s": 8.63, "resistivity_times_mean_free_path_1e-16_ohm_m2": 18.8, "lowest_plasma_frequency_eV": 3.51, "highest_plasma_frequency_eV": 6.28, "resistivity_times_mean_free_path_along_best_axis_1e-16_ohm_m2": 12.0, "resistivity_times_mean_free_path_along_worst_axis_1e-16_ohm_m2": 31.6}, "ground_state": {"method": "r²SCAN", "program": "dft", "energy_above_hull_meV_per_atom": 146, "magnetic_order": "none"}, "notes_on_the_results": {"notes": ["The plasma frequency is 6.28 eV at 29° from [101], 4.30 at 25° from [10−1] and 3.51 along b, with a root mean square of 4.84. On their own k-mesh, these sums have 0.28 states per eV and atom at the Fermi level.", "The resistivity times λ is 12.0 × 10⁻¹⁶ Ω m² at 30° from [101], 22.5 at 24° from [10−1] and 31.6 along b, with a harmonic mean of 18.8."]}, "run_times": {"this_property": ["r²SCAN single point with band energies, 7 runs (11 atoms, 200 k-points): from 11 s (bands at 262 k-points) to 28 s (bands at 1,690 k-points) on 16 vCPUs, summing to 1.9 min.", "BoltzTraP2, band interpolation and Boltzmann transport, 4 runs (11 atoms, 6 bands): from 9 s (86 irreducible k-points) to 20 s (1,690 irreducible k-points) on 4 vCPUs (AMD EPYC), summing to 47 s.", "Together these used 34 vCPU-minutes."]}}